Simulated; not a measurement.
{"formula": "FrCuPaS3", "space_group": "Cmcm", "property": "magnetic ground state among collinear orders", "method": {"name": "r²SCAN+rVV10", "program": "dft", "known_error": "On compounds of Ce, Yb and the actinides in our tests, it told rightly whether a magnet has a net moment or is an antiferromagnet in 29 of 41, and gave moments to 30 of 43 that have no magnetic order."}, "notes": ["The moments are spins alone, and a site's is that within a sphere whose radius is about 0.4 of its atom's shortest bond.", "The values with spin–orbit coupling rest on a further run, with no atom moved and the spins started along c. All the others leave it out.", "Nearly all the compounds of Fr from which the hull is built are copies of like elements' compounds, so a missing competing phase is likelier than usual.", "Few compounds of Pa have been made, so a missing competing phase is likelier than usual.", "A partly filled 5f shell has several states in r²SCAN, and a calculation can end in one that is up to 0.1 eV per atom above the lowest, with another gap and another ranking of the magnetic orders.", "The moments on protactinium are the spins alone, without the orbital moment, which opposes the spin and is usually as large or larger. The real moments on protactinium, and their order, may be quite different, or they may vanish.", "The fillings of the 5f orbitals in these states weren't compared, so some of the difference between them may not be a coupling of the spins.", "r²SCAN puts the filled 5f levels of protactinium too high and the empty ones too low, so the real gap may be much wider than r²SCAN's.", "With spin–orbit coupling a gap in r²SCAN+rVV10 is usually too narrow, so it needn't be nearer the real one than the gap without."], "caution": "Some of these results are doubtful; see the notes after them.", "structure": {"cell": {"a": 4.044, "b": 15.476, "c": 10.437}, "sites": [["Fr", "4c", 0, 0.2604, 0.25], ["Cu", "4c", 0, 0.5346, 0.25], ["Pa", "4a", 0, 0, 0], ["S", "4c", 0, 0.9497, 0.25], ["S", "8f", 0, 0.3871, 0.5614]], "relaxed_in": "r²SCAN+rVV10", "starting_structure": "a guess, made by putting other elements into another crystal's structure, with its cell estimated from like compounds, by learned potentials and a fit to DFT's volumes"}, "values": {"magnetic_order": "antiferromagnetic", "kind_of_order_is_decided_in_this_method": true, "net_moment_μB_per_formula_unit": 0.0, "site_moments_μB": {"Pa": [0.92, -0.92]}, "with_spin_orbit": {"sizes_of_spin_moments_μB": {"Pa": 0.83}}, "without_it_on_the_same_k_points": {"sizes_of_spin_moments_μB": {"Pa": 0.92}}, "list_of_orders": [{"order": "the ground state's order (spins opposed in all of the Pa–Pa pairs at 3.95 Å, all at 5.19 Å and half at 8.08 Å)", "energy_meV_per_magnetic_atom": -51}, {"order": "spins opposed in all of the Pa–Pa pairs at 3.95 Å, half at 5.19 Å and half at 8.08 Å", "energy_meV_per_magnetic_atom": -50}, {"order": "spins opposed in all of the Pa–Pa pairs at 3.95 Å, none at 5.19 Å and half at 8.08 Å", "energy_meV_per_magnetic_atom": -48}, {"order": "parallel spins", "energy_meV_per_magnetic_atom": 0}]}, "ground_state": {"method": "r²SCAN+rVV10", "program": "dft", "energy_above_hull_meV_per_atom": 0}, "notes_on_the_results": {"notes": ["By their coarse meshes of k-points, the list's energies can be several meV off.", "Spins are opposed in all of the Pa–Pa pairs at 4.04 Å and in all at 5.22 Å. The spins form alternating (112) layers, 3.1 Å apart. The pairs that S bridges at over 140° are Pa–S–Pa at 5.22 Å (147°), all opposed.", "This is the lowest state found from ten collinear starts. The list's distances and energies, per Pa, are from rougher runs with fewer k-points, on the structure relaxed from parallel spins. With the two compared states relaxed and with the full k-points, this state lies 76 meV per Pa below parallel spins. The list leaves out further states, from +0.5 up. In the list, the state at 0 is a metal.", "The ground state's band edges weren't searched for again with spin–orbit coupling, so its gap with that may be too wide."]}}